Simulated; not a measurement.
{"formula": "Ba2LaGaTe5", "space_group": "Cmc2_1", "property": "relaxed structure and formation energy", "method": {"name": "r²SCAN+rVV10", "program": "dft"}, "notes": ["The values with spin–orbit coupling rest on a further run, with no atom moved. All the others leave it out.", "The hull is built from a list of measured and predicted phases of these elements, in the same method. Most of those were relaxed by a learned potential and then loosely by DFT, which in a few left the potential's cell as it was.", "A label such as Ba1 counts that element's sites, in the structure's order.", "The formation energy is relative to bcc Ba, double hcp La, α-Ga and trigonal Te.", "Our list of phases has no other structure of this formula, so none was compared.", "Without spin–orbit coupling, a narrow gap in r²SCAN+rVV10 of a compound of Sb, Te, Hg or Tl can be too wide as well as too narrow.", "With spin–orbit coupling a gap in r²SCAN+rVV10 is usually too narrow, so it needn't be nearer the real one than the gap without."], "caution": "Some of these results are doubtful; see the notes after them.", "structure": {"cell": {"a": 4.549, "b": 20.348, "c": 14.267}, "sites": [["Ba", "4a", 0, 0.1207, 0], ["Ba", "4a", 0, 0.1217, 0.3529], ["La", "4a", 0, 0.1999, 0.6594], ["Ga", "4a", 0, 0.4419, 0.2668], ["Te", "4a", 0, 0.0352, 0.6628], ["Te", "4a", 0, 0.2993, 0.0061], ["Te", "4a", 0, 0.3155, 0.322], ["Te", "4a", 0, 0.353, 0.6761], ["Te", "4a", 0, 0.4979, 0.9257]], "relaxed_in": "r²SCAN+rVV10", "before_relaxation": {"source": "a calculated one from the Alexandria database", "space_group": "Cmc2_1", "cell": {"a": 4.59, "b": 20.853, "c": 14.307}, "sites": [["Ba", "4a", 0, 0.1197, 0], ["Ba", "4a", 0, 0.1221, 0.3576], ["La", "4a", 0, 0.2037, 0.6604], ["Ga", "4a", 0, 0.4397, 0.2576], ["Te", "4a", 0, 0.0423, 0.6504], ["Te", "4a", 0, 0.2964, 0.0072], ["Te", "4a", 0, 0.3162, 0.321], ["Te", "4a", 0, 0.3539, 0.6777], ["Te", "4a", 0, 0.4997, 0.9177]]}}, "values": {"formation_energy_eV_per_atom": -1.58, "energy_above_hull_meV_per_atom": 13, "cohesive_energy_eV_per_atom": 4.27, "band_gap_eV": 0.65, "gap_is_direct": true, "least_direct_gap_eV": 0.65, "density_g_per_cm3": 5.64, "volume_Å3_per_atom": 36.69, "magnetic_order": "none", "formation_energy_with_spin_orbit_eV_per_atom": -1.575, "band_gap_with_spin_orbit_eV": 0.44, "least_direct_gap_with_spin_orbit_eV": 0.44, "dimensions_of_bonding": 3, "is_polar": true, "nearest_neighbours_Å": {"Ga–Te": 2.58, "La–Te": 3.12, "Ba–Te": 3.43}, "neighbours": {"Ba1": "8 Te at 3.43 to 3.93 Å", "Ba2": "8 Te (6 at 3.44 to 3.54 and 2 at 3.97 to 4.19 Å) [1 more Te at 4.76 Å]", "La": "6 Te at 3.12 to 3.35 Å [LaTe₆ octahedron, angles 84 to 93°]", "Ga": "4 Te (1 at 2.58, 1 at 2.69 and 2 at 2.76 Å) [GaTe₄ tetrahedron, angles 101 to 113°]", "Te1": "2 Ga at 2.76 Å (111° apart), 1 La at 3.35 Å and 2 Ba at 3.93 and 4.19 Å", "Te2": "2 La at 3.16 Å (92° apart) and 3 Ba (2 at 3.54 and 1 at 3.63 Å)", "Te3": "1 Ga at 2.69 Å, 2 La at 3.26 Å and 3 Ba (2 at 3.65 and 1 at 3.97 Å)", "Te4": "1 La at 3.12 Å and 4 Ba (2 at 3.43 and 2 at 3.44 Å)", "Te5": "1 Ga at 2.58 Å and 4 Ba (2 at 3.49 and 2 at 3.54 Å)"}, "shortest_distances_of_other_pairs_Å": {"La–Ga": 3.98}, "lowest_mixture_of_other_formulas": [{"formula": "BaGa2Te4", "space_group": "P4/nbm", "share_of_atoms": 0.389, "formation_energy_eV_per_atom": -0.932, "structure_is_by_analogy": true}, {"formula": "BaLa2Te4", "space_group": "I-42d", "share_of_atoms": 0.389, "formation_energy_eV_per_atom": -1.958, "structure_is_by_analogy": true}, {"formula": "BaTe", "space_group": "Fm-3m", "share_of_atoms": 0.222, "formation_energy_eV_per_atom": -2.114, "structure_is_from": "the Materials Project"}], "energy_above_that_mixture_meV_per_atom": 13}, "notes_on_the_results": {"notes": ["DFT reaches this structure both by itself and after a learned potential has taken the relaxation's first steps. No distortion of lower symmetry was looked for, except any that an order of spins or orbitals brings, so the crystal may be unstable against one.", "With a gap as narrow as this crystal's, r²SCAN+rVV10 can put the wrong valley lowest, as it does in Ge.", "Through its 8 Te, Ba1 shares faces with 3 Ba, edges with 3 Ba, 3 La and 2 Ga, and corners with 4 Ba, 3 La and 2 Ga. Through its 8 Te, Ba2 shares faces with 3 Ba, edges with 3 Ba, 3 La and 2 Ga, and corners with 4 Ba, 3 La and 1 Ga. Through its 6 Te, La shares edges with 6 Ba, 2 La and 2 Ga, and corners with 6 Ba. Through its 4 Te, Ga shares edges with 4 Ba and 2 La, and corners with 3 Ba and 2 Ga (Ga–Te–Ga 111°).", "No moments survive from a start with parallel spins.", "The band gap is direct, at Γ."], "on_the_method": {"known_error": "On compounds with a large volume per atom in our tests, it missed measured formation enthalpies by 0.06 eV per atom and volumes by 1.7% on average. Its competing phases and elements may have used any of our builds. Put on one zero, their energies agreed within 0.13 meV per atom in nine of ten, but about one magnetic run in fifty ended in another state."}}, "run_times": {"relaxation_and_ground_state": ["The learned potential PET-MAD, first guess at the structure, which DFT may not use (18 atoms): 19 s on 4 vCPUs (AMD EPYC).", "r²SCAN+rVV10 single point, 2 runs (18 atoms, 20 k-points, spin-polarised): 62 to 66 s each on 4 vCPUs (AMD EPYC).", "r²SCAN+rVV10 single point, 2 runs (18 atoms, 80 k-points): 20 to 25 s each on 16 vCPUs (AMD EPYC).", "r²SCAN+rVV10 relaxation, 3 runs (18 atoms): from 25 s (20 k-points, 6 steps) to 54 s (40 k-points, 8 steps) on 16 vCPUs (AMD EPYC), summing to 1.9 min.", "r²SCAN+rVV10 single point with band energies, 2 runs (18 atoms, 40 k-points): 27 s (bands at 16 k-points) and 50 s (bands at 66 k-points) on 16 vCPUs (AMD EPYC).", "r²SCAN+rVV10 single point (18 atoms, 20 k-points): 22 s on 4 vCPUs (AMD EPYC).", "r²SCAN+rVV10+SOC single point with band energies, 2 runs (18 atoms, 20 k-points): 46 s (bands at 8 k-points) and 67 s (with a search for the band edges over many further k-points) on 16 vCPUs (AMD EPYC).", "Together these used 1.7 vCPU-hours."]}}